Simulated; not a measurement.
{"case": "Mo in place of Pt at the interface of PtSi(001) on Si(001)", "method": "The results below are calculated by density functional theory, and not measured. Each follows the name of its functional. The learned potential PET-MAD relaxed 264 starting structures. From its lowest and undistorted sites, r²SCAN in our DFT code (PAW, 500 eV, Gaussian smearing of 0.1 eV) relaxed 21 to 0.02 eV/Å on a shifted 2×2 k-mesh, and gave the listed sites' values on 4×4. The slab has a dipole correction. Its two ends are held, at the distance that PET-MAD's relaxation or else the clean cell gave, unless r²SCAN's stress across it was over 0.3 GPa and so reset that. HSE06, also in our DFT code, ran on the whole cell at r²SCAN's structures. Its value is its difference from r²SCAN on 2×2, added to r²SCAN's. Taking that on 2×2 with another shift instead moves the energies and shifts that are given by up to 0.03 eV. For 1 of HSE06's sites our DFT code warned that a state with a gap or unpaired electrons might lie lower, which wasn't pursued. Band edges are the bulk crystal's in the same functional, placed in the cell by the potential at its atoms. A site has spin only where a moment is given. Nothing has spin–orbit coupling.", "check_against_measurements": "This method failed its check against measurements: r²SCAN missed 14 segregation and partition energies at silicides and germanides by 0.46 eV (root mean square), against 0.28 eV for guessing zero, though nearly all of those rest on one study each and about half weren't at equilibrium. Its shifts at the lowest site missed 22 measured changes in the effective barrier, mostly at unknown densities of dopant, by 0.26 eV, against 0.29 eV for guessing no change, and had the right sign for only 11 of the 15 that were 0.1 eV or more. No measurement tested the segregation energy from the semiconductor's interior, which site is lowest, the barriers themselves, or any value in HSE06 or at the lower density.", "numerical_checks": "In 24 cases at contacts, r²SCAN single points in VASP came within 0.08 eV of our DFT code's for one segregation energy each and any shift, and a finer k-mesh moved those by up to 0.04 eV. A longer search found no lower site for that energy but for a form of Se in Si that only a dense sheet can take. A slab thinner by a fifth moved four dopants' energies at one contact by up to 0.07 eV from the semiconductor's interior and 0.13 eV from the metal's.", "limits": "This is one ordered interface at 0 K, with one dopant atom in each cell. It has no steps, dislocations, vacancies, clusters or second phases, which can dominate a real sample, and nothing tests whether so much of the dopant would dissolve.", "interface": "Calculated figures here are r²SCAN's, unless another method is named. PtSi (MnP type, space group Pnma, with a = 5.61, b = 3.61 and c = 5.95 Å before straining) is laid with its (001) face on Si(001), and its [0 1 0] direction along the semiconductor's [1 0 0]. The semiconductor has r²SCAN's own lattice, and the contact is strained to fit it, by +0.5% along that direction and −3.0% across it. That leaves it under a mean compression of 2.9 GPa, which a relaxed film lacks. That stress raises a dopant's energy inside the contact by about 0.09 eV for each 5 Å³ that it adds, and does the opposite for one that shrinks the crystal. This orientation was picked because it fits a small cell, and needn't be the one in which a real film grows. Inside the contact, atoms have relaxed 0.07 Å (root mean square) off the strained crystal's sites. The Si ends in a plane of 8 Si, with 2 bonds between those atoms. The next plane has 2 Si, and the one over it 6 Si. The bonds from the semiconductor to the contact, up to 1.2 times the sum of the covalent radii, are 10 Si–Si of 2.32 to 2.49 Å and 2 Si–Pt of 2.44 Å. The contact lacks 1 Pt, whose site 2.6 Å over the boundary is empty. The slab has 29 Å of the semiconductor under 15 Å of the contact. The contact's far face is held on the strained crystal's sites, and is bare. Hydrogen closes every bond of the semiconductor's far face. The learned potential PET-MAD searched over where each crystal ends and how the two lie, with single atoms of Pt and Si added or removed, and r²SCAN relaxed 10 of its lowest structures. The lowest of those was taken. Short anneals with that potential then found no lower arrangement of the same atoms. The search may have missed a lower structure, and kept only abrupt ones, so any mixing or further reaction of the two crystals is left out. The structure wasn't compared with a measured one.", "definitions": "The segregation energy is that of the cell with Mo on the lowest site found at the interface, less that with it on the lowest found in one side's interior, both in place of Pt. It is negative where the dopant prefers the interface, which reaches from about 2.7 Å under the boundary to 3.6 Å over it. The boundary is the height at which Si, below, meets PtSi. The energies in sites count from that lowest site at the interface. Every cell is neutral and has one dopant, so in an interior too the dopants form a sheet. Its carriers can pass to the other side, 1 to 2 nm away, so that reference isn't a bulk crystal's at a set Fermi level. The shift is the doped cell's barrier for electrons less the clean cell's, from the electrostatic potential at the deep atoms of each side, so that it includes any band bending in the first 1 to 2 nm. The barrier for holes changes by as much the other way. A barrier lies between the Fermi level and a band edge of bulk Si, and is negative where the Fermi level is in that band. Mo was also tried in place of Si or as an interstitial, with DFT only where the potential put that near the lowest. Sites that replace different atoms are compared at the chemical potentials that the crystals Si and PtSi set.", "warnings": ["There is no value at a lower density, so how far the results are from a lone dopant's is untested.", "Some of these results are doubtful; see the notes after them."], "dopant_density_in_1e14_per_cm2": 0.84, "segregation_energy_eV": {"from the interior of PtSi": {"r2SCAN": 0.26, "HSE06": 0.29}}, "electron_barrier_shift_eV": {"r2SCAN": -0.08, "HSE06": -0.14}, "lowest_site_at_the_interface": {"relaxed_in": "r2SCAN", "place": "the fourth atomic layer of PtSi", "sort": "in place of Pt", "height_over_the_boundary_A": 2.3, "neighbours": "7 Si at 2.40 to 2.93 Å and 5 Pt at 2.84 to 3.29 Å", "replaces_atom": 211, "moved_off_that_site_A": 0.5}, "barriers_eV": {"r2SCAN": {"clean": {"for electrons": 0.75, "for holes": 0.03}, "doped": {"for electrons": 0.67, "for holes": 0.11}}, "HSE06": {"clean": {"for electrons": 1.0, "for holes": 0.15}, "doped": {"for electrons": 0.86, "for holes": 0.29}}}, "over_all_sorts_of_site_in_r2SCAN": {"lowest_sort": {"at the interface": "in place of Pt", "inside Si": "as an interstitial", "inside PtSi": "in place of Pt"}, "segregation_energy_eV": {"from the interior of Si": -2.68, "from the interior of PtSi": 0.26}, "electron_barrier_shift_eV": -0.08}, "sites": [{"relaxed_in": "r2SCAN", "place": "the interior of Si", "sort": "as an interstitial", "height_over_the_boundary_A": -15.6, "neighbours": "10 Si at 2.44 to 2.75 Å", "counts_as_the_interface": false, "energy_eV": {"r2SCAN": 2.68}, "raises_the_upper_ends_levels_against_the_lowers_by_eV": {"r2SCAN": 0.25}}, {"relaxed_in": "r2SCAN", "place": "the third atomic layer of PtSi", "sort": "in place of Pt", "height_over_the_boundary_A": 1.6, "neighbours": "6 Si at 2.46 to 2.62 Å and 2 Pt at 2.89 to 2.97 Å", "replaces_atom": 229, "moved_off_that_site_A": 0.6, "counts_as_the_interface": true, "energy_eV": {"r2SCAN": 0.21}, "electron_barrier_shift_eV": {"r2SCAN": -0.01}}, {"relaxed_in": "r2SCAN", "place": "the fourth atomic layer of PtSi", "sort": "in place of Pt", "height_over_the_boundary_A": 2.2, "neighbours": "6 Si at 2.46 to 2.75 Å and 3 Pt at 2.84 to 3.06 Å", "replaces_atom": 225, "moved_off_that_site_A": 0.5, "counts_as_the_interface": true, "energy_eV": {"r2SCAN": 0.15}, "electron_barrier_shift_eV": {"r2SCAN": -0.02}}, {"relaxed_in": "r2SCAN", "place": "the fourth atomic layer of PtSi", "sort": "in place of Pt", "height_over_the_boundary_A": 2.3, "neighbours": "7 Si at 2.40 to 2.93 Å and 5 Pt at 2.84 to 3.29 Å", "replaces_atom": 211, "moved_off_that_site_A": 0.5, "counts_as_the_interface": true, "energy_eV": {"r2SCAN": 0.0, "HSE06": 0.0}, "electron_barrier_shift_eV": {"r2SCAN": -0.08, "HSE06": -0.14}}, {"relaxed_in": "r2SCAN", "place": "the fourth atomic layer of PtSi", "sort": "in place of Pt", "height_over_the_boundary_A": 2.3, "neighbours": "7 Si at 2.46 to 3.04 Å and 5 Pt at 2.81 to 3.23 Å", "replaces_atom": 211, "counts_as_the_interface": true, "energy_eV": {"r2SCAN": 0.04, "HSE06": 0.09}, "electron_barrier_shift_eV": {"r2SCAN": -0.1, "HSE06": -0.14}}, {"relaxed_in": "r2SCAN", "place": "the interior of PtSi", "sort": "in place of Pt", "height_over_the_boundary_A": 7.8, "neighbours": "6 Si at 2.38 to 2.53 Å and 4 Pt at 2.86 to 3.05 Å", "replaces_atom": 263, "counts_as_the_interface": false, "energy_eV": {"r2SCAN": -0.23}}, {"relaxed_in": "r2SCAN", "place": "the interior of PtSi", "sort": "in place of Pt", "height_over_the_boundary_A": 7.8, "neighbours": "6 Si at 2.37 to 2.54 Å and 4 Pt at 2.85 to 3.05 Å", "replaces_atom": 276, "counts_as_the_interface": false, "energy_eV": {"r2SCAN": -0.26, "HSE06": -0.29}}], "change_in_an_electrons_potential_energy": {"about": "In r²SCAN, with the dopant on that lowest site: the median over the other atoms in slices of 4 Å, against the deep atoms of Si.", "height_over_the_boundary_A": [-29, -27, -22, -18, -14, -10, -6, -2, 2, 6, 10, 14], "eV": [0.0, 0.0, 0.0, 0.0, 0.0, -0.01, -0.01, 0.0, 0.03, 0.08, 0.08, 0.08]}, "structures": {"about": "Cartesian positions in Å, both relaxed in r²SCAN. The doped one has the lowest site at the interface, and began from PET-MAD's relaxed structure. Atoms count from 1.", "cell": [[7.6993, 7.6993, 0.0], [-7.6993, 7.6993, 0.0], [0.0, 0.0, 58.7705]], "boundary_z": 37.02, "held_atoms": [1, 2, 9, 10, 17, 18, 25, 26, 33, 34, 41, 42, 49, 50, 57, 58, 65, 66, 67, 68, 69, 70, 71, 72, 73, 74, 75, 76, 77, 78, 79, 80, 245, 246, 247, 248, 258, 259, 260, 261, 271, 272, 273, 274, 284, 285, 286, 287, 297, 298, 299, 300, 310, 311, 312, 313], "clean": ["Si 7.388 7.701 7.873", "Si 0.037 1.927 9.159", "Si -5.742 5.777 10.518", "Si -5.779 7.702 11.878", "Si 3.845 11.553 13.239", "Si -3.850 5.779 14.600", "Si -1.925 1.930 15.961", "Si -1.925 3.855 17.322", "Si -0.311 3.851 7.873", "Si 0.037 5.776 9.159", "Si -5.742 9.627 10.518", "Si 1.921 3.853 11.878", "Si -3.854 7.703 13.239", "Si -3.850 9.629 14.600", "Si -1.925 5.780 15.960", "Si -1.925 7.705 17.322", "Si 3.539 11.551 7.873", "Si -3.813 5.776 9.159", "Si -1.892 1.928 10.518", "Si -1.929 3.853 11.878", "Si 7.695 7.703 13.239", "Si -0.001 1.929 14.599", "Si -5.775 5.780 15.960", "Si -5.775 7.705 17.321", "Si -4.161 7.701 7.873", "Si -3.813 9.626 9.159", "Si -1.892 5.777 10.518", "Si -1.929 7.702 11.878", "Si -0.004 3.854 13.239", "Si 0.000 5.779 14.599", "Si 1.924 1.930 15.960", "Si 1.924 3.855 17.322", "Si 3.538 3.851 7.873", "Si 3.886 5.776 9.159", "Si -1.892 9.627 10.518", "Si -1.929 11.552 11.878", "Si -0.004 7.703 13.239", "Si -0.001 9.629 14.599", "Si 1.924 5.780 15.961", "Si 1.924 7.705 17.322", "Si 3.538 7.701 7.873", "Si 3.886 9.626 9.159", "Si -1.892 13.477 10.518", "Si 5.770 7.702 11.878", "Si -0.004 11.553 13.239", "Si -0.001 13.478 14.599", "Si 1.924 9.629 15.960", "Si 1.924 11.555 17.322", "Si -0.311 7.701 7.873", "Si 0.037 9.626 9.159", "Si 1.957 5.777 10.518", "Si 1.921 7.703 11.878", "Si 3.845 3.854 13.239", "Si 3.849 5.779 14.600", "Si -1.925 9.629 15.961", "Si -1.925 11.555 17.322", "Si -0.311 11.551 7.873", "Si 0.037 13.476 9.159", "Si 1.957 9.627 10.518", "Si 1.921 11.552 11.878", "Si 3.845 7.703 13.239", "Si 3.849 9.629 14.600", "Si 5.774 5.780 15.960", "Si 5.774 7.705 17.322", "H 5.915 7.701 7.670", "H -7.444 7.701 6.500", "H 0.256 3.851 6.500", "H -1.784 3.851 7.670", "H -3.594 3.851 6.500", "H 2.065 11.551 7.670", "H -3.594 7.701 6.500", "H -5.634 7.701 7.670", "H 2.065 3.851 7.670", "H -3.594 11.551 6.500", "H 4.105 7.701 6.500", "H 2.065 7.701 7.670", "H 0.256 7.701 6.500", "H -1.784 7.701 7.670", "H 0.256 11.551 6.500", "H -1.784 11.551 7.670", "Si 0.000 0.006 18.683", "Si 0.000 1.931 20.044", "Si -5.773 5.782 21.406", "Si -5.771 7.707 22.766", "Si -3.847 3.858 24.129", "Si -3.846 5.784 25.489", "Si -1.915 1.934 26.848", "Si -1.909 3.861 28.206", "Si 0.001 15.401 29.560", "Si 0.000 3.856 18.683", "Si 0.001 5.781 20.044", "Si 1.926 1.932 21.404", "Si 1.927 3.857 22.764", "Si -3.847 7.709 24.129", "Si -3.844 9.634 25.490", "Si -1.916 5.784 26.846", "Si -1.918 7.703 28.215", "Si 0.007 3.853 29.586", "Si -3.850 3.856 18.682", "Si -3.849 5.780 20.043", "Si -1.924 1.932 21.406", "Si -1.923 3.858 22.767", "Si 0.003 0.008 24.125", "Si 0.005 1.933 25.485", "Si -5.773 5.782 26.847", "Si -5.772 7.709 28.203", "Si 3.857 11.541 29.546", "Si -3.850 7.705 18.682", "Si -3.849 9.631 20.043", "Si -1.925 5.781 21.404", "Si -1.924 7.706 22.765", "Si 0.003 3.859 24.126", "Si 0.006 5.784 25.487", "Si 1.930 1.936 26.847", "Si 1.927 3.855 28.216", "Si -3.851 7.690 29.564", "Si 3.850 3.856 18.683", "Si 3.850 5.782 20.043", "Si -1.925 9.632 21.405", "Si -1.925 11.558 22.765", "Si 0.000 7.708 24.125", "Si -0.004 9.632 25.486", "Si 1.925 5.785 26.858", "Si 1.925 7.717 28.214", "Si 3.853 3.867 29.574", "Si 3.849 7.706 18.683", "Si 3.850 9.631 20.044", "Si 5.774 5.783 21.405", "Si 5.774 7.708 22.768", "Si -0.002 11.558 24.127", "Si 0.000 13.483 25.488", "Si 1.916 9.636 26.847", "Si 1.917 11.558 28.210", "Si 3.849 7.732 29.575", "Si 0.000 7.706 18.683", "Si 0.000 9.631 20.044", "Si 1.926 5.783 21.405", "Si 1.926 7.709 22.766", "Si 3.850 3.858 24.127", "Si 3.846 5.782 25.489", "Si -1.922 9.635 26.859", "Si -1.921 11.568 28.214", "Si 0.005 7.715 29.582", "Si 0.000 11.556 18.683", "Si 0.001 13.481 20.045", "Si 1.926 9.633 21.405", "Si 1.926 11.557 22.768", "Si 3.849 7.710 24.131", "Si 3.851 9.636 25.495", "Si 5.770 5.785 26.845", "Si 5.772 7.707 28.208", "Si -0.003 11.584 29.586", "Si -0.026 1.907 30.930", "Si 1.952 13.450 32.328", "Si -5.702 7.692 33.640", "Si -3.805 3.866 35.079", "Si -3.688 5.878 36.308", "Si 0.020 5.785 30.943", "Si -5.782 9.588 32.236", "Si 1.932 3.808 33.561", "Si -3.766 7.810 35.014", "Si -3.224 9.709 36.348", "Si -3.864 5.743 30.907", "Si 5.778 9.621 32.353", "Si -1.896 3.865 33.688", "Si -7.620 7.648 34.977", "Si 0.213 1.956 36.176", "Si -3.842 9.621 30.907", "Si -1.943 5.735 32.245", "Si -1.926 7.652 33.565", "Si 0.083 3.948 34.993", "Si 0.628 5.841 36.339", "Si 3.851 5.810 30.923", "Si -1.924 9.634 32.275", "Si -1.957 11.607 33.585", "Si -0.029 7.664 34.933", "Si -0.787 9.536 36.165", "Si 3.867 9.655 30.955", "Si 5.760 5.849 32.297", "Si 5.735 7.719 33.777", "Si -0.129 11.524 35.057", "Si -0.045 13.456 36.441", "Si 0.006 9.655 30.932", "Si 1.953 5.812 32.312", "Si 1.931 7.794 33.654", "Si 3.827 3.830 34.933", "Si 3.072 5.700 36.180", "Si 0.013 13.511 30.965", "Si 1.931 9.691 32.297", "Si 1.902 11.555 33.764", "Si 3.755 7.747 35.186", "Si 3.790 9.749 36.647", "Pt 0.093 6.270 38.673", "Pt 3.129 5.503 41.977", "Pt -2.775 11.153 42.594", "Pt 1.738 3.977 39.508", "Si 2.109 6.350 39.981", "Si 3.740 4.859 38.265", "Si -4.591 10.529 41.111", "Pt -3.806 10.092 38.690", "Pt -0.753 9.310 41.949", "Pt 1.087 7.320 42.585", "Pt -2.132 7.778 39.494", "Si -1.748 10.164 39.949", "Si -0.088 8.738 38.258", "Si -0.755 6.728 41.108", "Si 6.038 9.318 37.501", "Pt -2.739 3.463 39.058", "Pt 0.606 2.972 42.001", "Pt -5.290 8.627 42.569", "Pt -0.483 1.854 39.667", "Si -0.611 4.237 40.066", "Si 1.564 1.822 38.108", "Si -7.222 8.011 41.266", "Si 2.033 13.358 37.536", "Pt -6.547 7.315 39.065", "Pt -3.389 6.690 41.875", "Pt -1.451 4.789 42.484", "Si -4.453 7.938 39.997", "Si -2.215 5.683 38.151", "Si -3.489 4.249 41.149", "Pt 2.264 8.470 38.983", "Pt 5.771 8.152 41.946", "Pt -0.234 13.695 42.609", "Pt 4.494 6.758 39.697", "Si 4.357 9.133 40.195", "Si 6.459 7.060 38.195", "Si -2.095 13.064 41.233", "Pt -1.598 12.302 38.996", "Pt 1.892 11.986 41.955", "Pt 3.638 9.868 42.587", "Pt 0.654 10.643 39.713", "Si 0.496 13.011 40.188", "Si 2.595 11.126 38.342", "Si 1.773 9.237 41.227", "Si 1.165 4.891 43.258", "Pt -0.154 6.008 44.914", "Pt 3.211 5.586 47.955", "Pt -2.737 11.175 48.561", "Pt 1.944 4.250 45.627", "Si 1.220 4.907 49.340", "Si 1.852 6.658 46.273", "Si 3.841 4.803 44.258", "Si -4.641 10.587 47.260", "Pt -0.097 6.026 50.924", "Pt 1.828 4.101 51.614", "Si 1.853 6.643 52.270", "Si 3.778 4.718 50.268", "Si -2.737 8.671 43.203", "Pt -3.993 9.844 44.934", "Pt -0.635 9.436 47.956", "Pt 1.109 7.326 48.557", "Pt -1.909 8.081 45.610", "Si -2.631 8.755 49.337", "Si -2.002 10.489 46.275", "Si -0.016 8.648 44.250", "Si -0.800 6.741 47.256", "Pt -3.946 9.876 50.924", "Pt -2.021 7.951 51.614", "Si -1.996 10.492 52.270", "Si -0.071 8.567 50.268", "Si -1.404 2.366 43.216", "Pt -2.714 3.455 44.885", "Pt 0.645 3.017 47.959", "Pt -5.308 8.605 48.561", "Pt -0.613 1.698 45.609", "Si -1.346 2.341 49.339", "Si -0.722 4.101 46.263", "Si 1.294 2.256 44.241", "Si -7.219 8.039 47.262", "Pt -2.663 3.460 50.924", "Pt -0.738 1.535 51.614", "Si -0.713 4.076 52.270", "Si 1.212 2.151 50.268", "Si -5.297 6.191 43.237", "Pt -6.585 7.283 44.915", "Pt -3.208 6.861 47.957", "Pt -1.457 4.755 48.557", "Pt -4.468 5.541 45.592", "Si -5.197 6.188 49.341", "Si -4.574 7.943 46.271", "Si -2.571 6.098 44.188", "Si -3.363 4.194 47.247", "Pt -6.513 7.309 50.924", "Pt -4.588 5.385 51.614", "Si -4.563 7.926 52.270", "Si -2.638 6.001 50.268", "Si 3.737 7.454 43.221", "Pt 2.404 8.555 44.925", "Pt 5.777 8.159 47.954", "Pt -0.178 13.740 48.551", "Pt 4.525 6.826 45.604", "Si 3.786 7.479 49.333", "Si 4.422 9.238 46.248", "Si 6.399 7.413 44.230", "Si -2.083 13.161 47.250", "Pt 2.470 8.593 50.924", "Pt 4.395 6.668 51.614", "Si 4.420 9.209 52.270", "Si 6.345 7.284 50.268", "Si -0.152 11.267 43.215", "Pt -1.460 12.380 44.933", "Pt 1.931 12.009 47.949", "Pt 3.676 9.900 48.542", "Pt 0.671 10.666 45.599", "Si -0.060 11.325 49.337", "Si 0.550 13.070 46.258", "Si 2.553 11.247 44.225", "Si 1.770 9.313 47.250", "Pt -1.380 12.442 50.924", "Pt 0.545 10.517 51.614", "Si 0.570 13.059 52.270", "Si 2.495 11.134 50.268"], "doped": ["Si 7.388 7.701 7.919", "Si 0.037 1.927 9.204", "Si -5.744 5.772 10.563", "Si -5.788 7.695 11.921", "Si 3.834 11.541 13.280", "Si -3.868 5.766 14.640", "Si -1.945 1.912 16.000", "Si -1.951 3.836 17.360", "Si -0.311 3.851 7.919", "Si 0.037 5.776 9.204", "Si -5.744 9.621 10.563", "Si 1.911 3.846 11.921", "Si -3.865 7.692 13.280", "Si -3.868 9.615 14.640", "Si -1.945 5.762 16.000", "Si -1.951 7.685 17.360", "Si 3.539 11.551 7.919", "Si -3.813 5.776 9.204", "Si -1.894 1.922 10.562", "Si -1.939 3.846 11.921", "Si 7.683 7.692 13.280", "Si -0.018 1.916 14.640", "Si -5.794 5.762 16.000", "Si -5.800 7.686 17.360", "Si -4.161 7.701 7.919", "Si -3.813 9.626 9.204", "Si -1.894 5.772 10.562", "Si -1.939 7.695 11.921", "Si -0.016 3.842 13.280", "Si -0.018 5.766 14.640", "Si 1.905 1.912 16.000", "Si 1.899 3.836 17.360", "Si 3.538 3.851 7.919", "Si 3.886 5.776 9.204", "Si -1.894 9.621 10.562", "Si -1.939 11.545 11.921", "Si -0.016 7.692 13.280", "Si -0.018 9.615 14.640", "Si 1.905 5.762 16.000", "Si 1.899 7.686 17.360", "Si 3.538 7.701 7.919", "Si 3.886 9.626 9.204", "Si -1.894 13.471 10.562", "Si 5.760 7.695 11.921", "Si -0.016 11.541 13.280", "Si -0.018 13.465 14.640", "Si 1.905 9.612 16.000", "Si 1.899 11.535 17.360", "Si -0.311 7.701 7.919", "Si 0.037 9.626 9.204", "Si 1.955 5.772 10.563", "Si 1.911 7.695 11.921", "Si 3.834 3.842 13.280", "Si 3.831 5.766 14.640", "Si -1.945 9.612 16.000", "Si -1.951 11.536 17.360", "Si -0.311 11.551 7.919", "Si 0.037 13.476 9.204", "Si 1.955 9.621 10.563", "Si 1.911 11.545 11.921", "Si 3.834 7.692 13.280", "Si 3.831 9.615 14.640", "Si 5.754 5.762 16.000", "Si 5.748 7.685 17.360", "H 5.915 7.701 7.716", "H -7.444 7.701 6.546", "H 0.256 3.851 6.546", "H -1.784 3.851 7.716", "H -3.594 3.851 6.546", "H 2.065 11.551 7.716", "H -3.594 7.701 6.546", "H -5.634 7.701 7.716", "H 2.065 3.851 7.716", "H -3.594 11.551 6.546", "H 4.105 7.701 6.546", "H 2.065 7.701 7.715", "H 0.256 7.701 6.546", "H -1.784 7.701 7.715", "H 0.256 11.551 6.546", "H -1.784 11.551 7.716", "Si -0.028 -0.018 18.719", "Si -0.034 1.906 20.079", "Si -5.809 5.752 21.441", "Si -5.814 7.677 22.800", "Si -3.892 3.822 24.160", "Si -3.894 5.747 25.517", "Si -1.977 1.890 26.880", "Si -1.979 3.818 28.232", "Si -0.058 15.353 29.579", "Si -0.028 3.832 18.719", "Si -0.033 5.755 20.080", "Si 1.890 1.902 21.438", "Si 1.884 3.824 22.799", "Si -3.890 7.673 24.159", "Si -3.893 9.597 25.520", "Si -1.970 5.744 26.876", "Si -1.978 7.660 28.246", "Si -0.061 3.796 29.595", "Si -3.877 3.832 18.720", "Si -3.883 5.755 20.080", "Si -1.959 1.902 21.441", "Si -1.964 3.826 22.801", "Si -0.041 -0.026 24.160", "Si -0.047 1.895 25.523", "Si -5.820 5.742 26.877", "Si -5.822 7.665 28.236", "Si 3.793 11.507 29.588", "Si -3.877 7.681 18.720", "Si -3.883 9.606 20.079", "Si -1.960 5.751 21.440", "Si -1.965 7.675 22.798", "Si -0.041 3.822 24.162", "Si -0.043 5.748 25.520", "Si 1.882 1.892 26.878", "Si 1.872 3.812 28.243", "Si -3.904 7.645 29.607", "Si 3.822 3.832 18.720", "Si 3.816 5.756 20.080", "Si -1.959 9.602 21.439", "Si -1.965 11.526 22.799", "Si -0.043 7.672 24.158", "Si -0.053 9.594 25.520", "Si 1.876 5.743 26.887", "Si 1.868 7.670 28.246", "Si 3.799 3.819 29.602", "Si 3.822 7.682 18.720", "Si 3.817 9.606 20.080", "Si 5.739 5.753 21.440", "Si 5.733 7.676 22.801", "Si -0.045 11.522 24.162", "Si -0.048 13.447 25.521", "Si 1.867 9.591 26.879", "Si 1.866 11.515 28.236", "Si 3.786 7.680 29.614", "Si -0.028 7.682 18.720", "Si -0.033 9.606 20.079", "Si 1.889 5.752 21.440", "Si 1.883 7.677 22.798", "Si 3.807 3.821 24.158", "Si 3.796 5.745 25.516", "Si -1.974 9.592 26.889", "Si -1.979 11.526 28.239", "Si -0.055 7.659 29.610", "Si -0.028 11.532 18.720", "Si -0.033 13.456 20.080", "Si 1.889 9.603 21.439", "Si 1.883 11.525 22.802", "Si 3.804 7.673 24.159", "Si 3.798 9.595 25.521", "Si 5.717 5.745 26.873", "Si 5.708 7.661 28.240", "Si -0.057 11.538 29.601", "Si -0.085 1.857 30.946", "Si 1.863 13.438 32.379", "Si -5.798 7.688 33.715", "Si -3.902 3.774 35.103", "Si -3.658 5.815 36.306", "Si -0.067 5.712 30.953", "Si -5.852 9.541 32.263", "Si 1.836 3.724 33.627", "Si -3.823 7.755 35.040", "Si -3.216 9.649 36.355", "Si -3.934 5.707 30.967", "Si 5.728 9.572 32.374", "Si -1.959 3.785 33.751", "Si -7.723 7.674 35.088", "Si 0.122 1.919 36.450", "Si -3.899 9.580 30.946", "Si -2.005 5.667 32.298", "Si -1.986 7.604 33.589", "Si -0.001 3.873 35.121", "Si 0.603 5.807 36.363", "Si 3.780 5.749 30.962", "Si -1.970 9.585 32.301", "Si -2.010 11.561 33.608", "Si -0.077 7.609 34.943", "Si -0.787 9.486 36.184", "Si 3.810 9.611 30.982", "Si 5.713 5.794 32.310", "Si 5.687 7.662 33.777", "Si -0.177 11.484 35.081", "Si 0.008 13.431 36.441", "Si -0.055 9.609 30.941", "Si 1.850 5.711 32.319", "Si 1.829 7.702 33.591", "Si 3.772 3.742 34.941", "Si 3.037 5.624 36.148", "Si -0.045 13.463 30.978", "Si 1.864 9.647 32.305", "Si 1.832 11.521 33.771", "Si 3.658 7.619 35.054", "Si 3.554 9.493 36.510", "Pt 0.155 6.275 38.698", "Pt 3.140 5.538 41.948", "Pt -2.752 11.193 42.594", "Pt 1.759 3.955 39.507", "Si 2.258 6.345 39.860", "Si 3.768 4.883 38.246", "Si -4.557 10.531 41.116", "Pt -3.717 10.134 38.690", "Pt -0.712 9.330 41.973", "Pt 1.127 7.343 42.623", "Pt -2.027 7.808 39.548", "Si -1.681 10.157 39.974", "Si -0.015 8.737 38.271", "Si -0.665 6.694 41.134", "Si 5.624 9.719 37.471", "Pt -2.704 3.654 39.144", "Pt 0.550 2.921 41.911", "Pt -5.280 8.641 42.555", "Mo -0.556 1.632 39.289", "Si -0.576 4.200 40.061", "Si 1.720 1.780 38.193", "Si -7.223 8.070 41.236", "Si 2.090 13.277 37.544", "Pt -6.349 7.237 39.118", "Pt -3.298 6.752 41.960", "Pt -1.401 4.823 42.577", "Si -4.319 7.922 40.051", "Si -2.196 5.775 38.164", "Si -3.476 4.362 41.232", "Pt 2.368 8.541 38.906", "Pt 5.779 8.154 41.918", "Pt -0.191 13.742 42.573", "Pt 4.629 6.902 39.581", "Si 4.425 9.264 40.180", "Si 6.747 6.894 38.349", "Si -2.099 13.124 41.233", "Pt -1.613 12.302 39.025", "Pt 1.895 11.962 42.012", "Pt 3.690 9.900 42.599", "Pt 0.701 10.641 39.748", "Si 0.558 12.975 40.208", "Si 2.683 11.094 38.382", "Si 1.837 9.205 41.223", "Si 1.156 4.883 43.220", "Pt -0.121 6.025 44.946", "Pt 3.234 5.603 47.949", "Pt -2.735 11.185 48.556", "Pt 1.961 4.261 45.603", "Si 1.238 4.916 49.341", "Si 1.880 6.676 46.274", "Si 3.865 4.823 44.256", "Si -4.638 10.599 47.254", "Pt -0.097 6.026 50.924", "Pt 1.828 4.101 51.614", "Si 1.853 6.643 52.271", "Si 3.778 4.718 50.268", "Si -2.686 8.728 43.243", "Pt -3.988 9.860 44.930", "Pt -0.620 9.457 47.962", "Pt 1.119 7.328 48.562", "Pt -1.883 8.116 45.635", "Si -2.615 8.772 49.339", "Si -1.987 10.526 46.274", "Si 0.013 8.674 44.271", "Si -0.783 6.743 47.267", "Pt -3.946 9.876 50.924", "Pt -2.021 7.951 51.614", "Si -1.996 10.492 52.271", "Si -0.071 8.567 50.268", "Si -1.413 2.378 43.213", "Pt -2.693 3.470 44.911", "Pt 0.668 3.032 47.954", "Pt -5.305 8.606 48.561", "Pt -0.592 1.710 45.592", "Si -1.331 2.348 49.340", "Si -0.699 4.113 46.277", "Si 1.301 2.275 44.209", "Si -7.208 8.050 47.249", "Pt -2.663 3.460 50.924", "Pt -0.738 1.535 51.614", "Si -0.713 4.076 52.271", "Si 1.212 2.151 50.268", "Si -5.248 6.195 43.240", "Pt -6.555 7.303 44.897", "Pt -3.184 6.884 47.963", "Pt -1.451 4.755 48.564", "Pt -4.452 5.556 45.613", "Si -5.179 6.202 49.343", "Si -4.558 7.960 46.276", "Si -2.543 6.132 44.246", "Si -3.353 4.194 47.261", "Pt -6.513 7.309 50.924", "Pt -4.588 5.385 51.614", "Si -4.563 7.926 52.271", "Si -2.638 6.001 50.268", "Si 3.732 7.472 43.220", "Pt 2.436 8.586 44.937", "Pt 5.796 8.170 47.948", "Pt -0.166 13.751 48.551", "Pt 4.550 6.846 45.595", "Si 3.804 7.487 49.338", "Si 4.439 9.254 46.263", "Si 6.424 7.434 44.217", "Si -2.068 13.178 47.249", "Pt 2.470 8.593 50.924", "Pt 4.395 6.668 51.614", "Si 4.420 9.209 52.271", "Si 6.345 7.284 50.268", "Si -0.145 11.283 43.241", "Pt -1.426 12.425 44.926", "Pt 1.949 12.027 47.960", "Pt 3.681 9.897 48.555", "Pt 0.684 10.686 45.627", "Si -0.048 11.341 49.337", "Si 0.582 13.096 46.261", "Si 2.576 11.250 44.259", "Si 1.782 9.318 47.261", "Pt -1.380 12.442 50.924", "Pt 0.545 10.517 51.614", "Si 0.570 13.059 52.271", "Si 2.495 11.134 50.268"]}, "notes_on_the_results": {"warnings": ["In r²SCAN the Fermi level of the clean cell lies at or past a band edge of Si. Carriers then limit the shift, which depends on the method's gap and the slab's thickness.", "In r²SCAN Mo lies lower inside PtSi than on any site that was found at the interface."]}, "run_times": ["r²SCAN relaxation in our DFT code, 24 runs (313 to 314 atoms): 547 to 1,344 s each on 16 vCPUs (AMD EPYC).", "search of the dopant's sites with the learned potential PET-MAD (313 atoms): 1,534 s on 16 vCPUs (Intel Xeon).", "r²SCAN single point in our DFT code, 10 runs (2 to 313 atoms): 3 to 389 s each on 16 vCPUs (AMD EPYC).", "r²SCAN single point in our DFT code, 9 runs (313 to 314 atoms): 445 to 805 s each on 32 vCPUs (AMD EPYC).", "HSE06 single point in our DFT code, 8 runs (313 atoms): 331 to 585 s each on 60 vCPUs (AMD EPYC, Intel Xeon).", "r²SCAN band edges of a bulk crystal in our DFT code, 2 runs (2 atoms): 5 s each on 16 vCPUs (AMD EPYC).", "HSE06 band edges of a bulk crystal in our DFT code (2 atoms): 7 s on 16 vCPUs (AMD EPYC)."]}